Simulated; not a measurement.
{"formula": "Cs2Mn3Cl8", "space_group": "C2/m", "property": "electric field gradients and quadrupole couplings", "method": {"name": "r²SCAN+U+rVV10 (U = 1.7 eV on Mn)", "program": "dft", "known_error": "In our tests on 74 crystals, none a known magnet or with a U, 83 quadrupole couplings lay typically 10% from the measured ones, but small ones can be far off, and in four salts with nearly degenerate d orbitals Fe's Mössbauer splittings were mostly 1.6 to 3 times too large."}, "notes": ["The gradients are for atoms at rest. Vzz is the tensor's principal value of largest size. A coupling is the size of eQVzz/h, for the isotope's tabulated quadrupole moment Q (Stone, IAEA, INDC(NDS)-0833, 2021). A site's number counts its element's sites in the structure's order.", "The gradients are those of the magnetic state, whose order, uneven filling of the orbitals or slight distortion can give a site a gradient or an asymmetry that the structure's symmetry forbids. Where it makes a site's atoms differ, the largest is given. An NQR line leaves out the hyperfine field of that order, which would split it.", "The remaining notes are on the crystal's structure and ground state.", "In our tests on five chlorides and bromides, the gap in r²SCAN with a U was up to 1.5 eV too narrow.", "r²SCAN+U+rVV10 can choose the wrong magnetic order, or give one to a crystal that really has none."], "structure": {"cell": {"a": 16.378, "b": 7.595, "c": 6.577, "beta": 106.64}, "sites": [["Cs", "4i", 0.2617, 0, 0.8284], ["Mn", "2a", 0, 0, 0], ["Mn", "4h", 0, 0.2601, 0.5], ["Cl", "4i", 0.0898, 0, 0.3937], ["Cl", "4i", 0.4009, 0, 0.5446], ["Cl", "8j", 0.0861, 0.2323, 0.8829]], "relaxed_in": "r²SCAN+U+rVV10 (U = 1.7 eV on Mn)", "starting_structure": "a calculated one from the Alexandria database"}, "values": {"sites": {"Cs": {"Vzz_1e21_V_per_m2": -12.1, "asymmetry": 0.29, "isotope": "133Cs", "quadrupole_coupling_size_MHz": 1.0, "highest_NQR_line_MHz": 0.213}, "Mn1": {"Vzz_1e21_V_per_m2": 2.64, "asymmetry": 0.21, "isotope": "55Mn", "quadrupole_coupling_size_MHz": 21.1, "highest_NQR_line_MHz": 6.27}, "Mn2": {"Vzz_1e21_V_per_m2": -1.74, "asymmetry": 0.62, "isotope": "55Mn", "quadrupole_coupling_size_MHz": 13.9, "highest_NQR_line_MHz": 3.92}, "Cl1": {"Vzz_1e21_V_per_m2": -1.74, "asymmetry": 0.1, "Vzz_axis": "at 52° to its shortest bond (to Mn)", "isotope": "35Cl", "quadrupole_coupling_size_MHz": 3.44, "highest_NQR_line_MHz": 1.72}, "Cl2": {"Vzz_1e21_V_per_m2": -7.05, "asymmetry": 0.31, "Vzz_axis": "at 87° to its shortest bond (to Mn)", "isotope": "35Cl", "quadrupole_coupling_size_MHz": 13.9, "highest_NQR_line_MHz": 7.07}, "Cl3": {"Vzz_1e21_V_per_m2": -6.47, "asymmetry": 0.45, "Vzz_axis": "at 85° to its shortest bond (to Mn)", "isotope": "35Cl", "quadrupole_coupling_size_MHz": 12.8, "highest_NQR_line_MHz": 6.6}}}, "ground_state": {"method": "r²SCAN+U+rVV10", "program": "dft", "energy_above_hull_meV_per_atom": 65, "magnetic_order": "antiferromagnetic"}, "notes_on_the_results": {"notes": ["By Löwdin's projections, Cl1's p orbital along the axis of Vzz holds 1.88 electrons, and the two across it 1.87 each on average; Cl2's p orbital along the axis of Vzz holds 1.94 electrons, and the two across it 1.84 each on average; Cl3's p orbital along the axis of Vzz holds 1.91 electrons, and the two across it 1.84 each on average. These counts move charge from anions to cations, so they compare only between sites with like neighbours, and to about 0.03 electron. In our tests an imbalance of under 0.2 electron followed the gradient poorly."]}, "run_times": {"this_property": ["r²SCAN+U+rVV10 single point with electric field gradients (26 atoms, 64 k-points, spin-polarised): 2.3 min on 16 vCPUs (Intel Xeon).", "r²SCAN+U+rVV10 single point (26 atoms, 64 k-points, spin-polarised): 3.7 min on 16 vCPUs (Intel Xeon).", "Together these used 96 vCPU-minutes."]}}